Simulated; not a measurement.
{"material": "amorphous La₀.₆B₀.₄O₁.₅ on monolayer WS₂", "family": "amorphous insulators on monolayer channels", "design": {"channel": "WS2", "host": "La", "guest": "B", "share": 0.4, "nitrogen": 0}, "what": "one periodic stack of amorphous La₀.₆B₀.₄O₁.₅ and monolayer WS₂, with two interfaces", "formula": "La28W12B18H8O73S24", "method": "A stack is periodic, with one perfect trigonal prismatic sheet of 12 formula units between the two faces of a film of the insulator. The film was melted and quenched alone by the learned potential PET-MAD, with every mass set to 25 u, and four hydrogens on each face, which extra anions balance (two H₂O in an oxide). Restraints kept it within 21 Å, the anions apart, and each hydrogen on an anion near its face. That potential, with D3's dispersion, laid the sheet on the film and set the stack's height. Then r²SCAN+rVV10 relaxed its atoms for up to about eight steps at Γ, and r²SCAN at one other k-point lined up the sheet and the film's middle by the potentials at their atoms. The insulator's edges are medians over 6 cells of the glass alone, which PET-MAD quenched and r²SCAN relaxed. They are from PBE0 with 1/ε∞ of exact exchange, in one snapshot of PET-MAD's zero-point and 300 K vibrations. The sheet is cut from the 2H crystal, as r²SCAN+rVV10 relaxes that. Its edges are the free sheet's in HSE06, each moved as spin–orbit coupling moves r²SCAN's. The code is our DFT code, but for the crystal, the spin–orbit shifts and the glass's ε∞, which are VASP's.", "check_against_measurements": {"summary": "This method failed its check, against 20 barriers for holes by photoemission on MoS₂ and WS₂ of one or more layers. A change of insulator was 1.31 eV off (root mean square), where 0.5 was allowed and predicting no change gives 1.28. The values were 1.0 eV off, and the worst, one each of TiO₂ and ZnO, 2.5 eV. Three changes of channel on silica were 0.95 eV off, against 0.57. Six conduction edges by internal photoemission were from 0.4 eV too low to 1.4 eV too high. These figures are from before hydrogen was tethered to the anions in the melt. The channel's gap, which the barrier for electrons subtracts, is unchecked, as are the density, the permittivity and the bonds.", "properties": {}}, "caveats": ["The barriers rest on the dipoles of the film's faces, which the potential and the assumed amount of hydrogen set, and the standard errors leave that out. The potential feels no long-range field, and nothing keeps a film unpolarised. So a stack's barriers are for the film's middle, between faces whose own can differ by 2 eV. An insulator that is grown on a sheet may meet it quite differently, and its screening of the sheet's gap isn't included.", "A stack has a gap if r²SCAN gives it over 0.3 eV at its one k-point. The others are averaged in, and the mean is unsound if they are the majority.", "By our own rule, a cell is partly crystallised if its cations' strongest Bragg peak is over half a perfect crystal's. Glassy ones have 0.15 to 0.4 of it, and some lie between.", "The hybrid's gaps of these glasses can miss those of real films by about 2 eV either way. Silica's is 9.9 eV against a measured 8.9 (Afanas'ev and Stesmans, 2000).", "The quick quench leaves defects in some films, such as molecules of water, or silicon with under four anions."], "this_stack": {"electron_barrier_ev": 3.124, "hole_barrier_ev": 1.193, "r2scan_gap_at_one_k_point_ev": 2.295}, "mean_of_all_stacks": {"electron_barrier_ev": 3.421, "hole_barrier_ev": 0.895, "percent_with_a_gap": 100.0}, "partly_crystallised": false, "strongest_bragg_peak_of_the_cations": 0.209, "closest_pair_across_without_hydrogen": {"atoms": "S–B", "angstrom": 2.77}, "hydrogens_on_no_anion": 0, "oxygens_with_two_or_more_hydrogens": 0, "quench_ps": 15.0, "structure_from_learned_potential": {"lattice_angstrom": [[10.97, 0.0, 0.0], [-5.485, 9.5, 0.0], [0.0, 0.0, 26.262]], "sites_fractional": [["W", 0.1605, 0.6579, 0.0605], ["S", 0.8281, 0.3251, 0.0004], ["S", 0.827, 0.3258, 0.1187], ["W", 0.326, 0.9899, 0.0596], ["S", 0.9941, 0.6582, 0.0009], ["S", 0.9938, 0.6578, 0.12], ["W", 0.1608, 0.158, 0.06], ["S", 0.8268, 0.8241, 0.0014], ["S", 0.8272, 0.8242, 0.1207], ["W", 0.3274, 0.4912, 0.0602], ["S", 0.9933, 0.1574, 0.0011], ["S", 0.9945, 0.1592, 0.1198], ["W", 0.4939, 0.8244, 0.0607], ["S", 0.1606, 0.4912, 0.0009], ["S", 0.1604, 0.4905, 0.1199], ["W", 0.4941, 0.3247, 0.0597], ["S", 0.1596, 0.9908, 0.0005], ["S", 0.1612, 0.9925, 0.1193], ["W", 0.6609, 0.6581, 0.061], ["S", 0.327, 0.3247, 0.0004], ["S", 0.3294, 0.3252, 0.1185], ["W", 0.8272, 0.9906, 0.0611], ["S", 0.4949, 0.6579, 0.0011], ["S", 0.4933, 0.657, 0.12], ["W", 0.6617, 0.1582, 0.0597], ["S", 0.3274, 0.8238, 0.0008], ["S", 0.3267, 0.825, 0.1197], ["W", 0.828, 0.4916, 0.0602], ["S", 0.4941, 0.1574, 0.0001], ["S", 0.4929, 0.1569, 0.1179], ["W", 0.9937, 0.8246, 0.0606], ["S", 0.6615, 0.4915, 0.0019], ["S", 0.6603, 0.4901, 0.1198], ["W", 0.9937, 0.3248, 0.0602], ["S", 0.6612, 0.9905, 0.0012], ["S", 0.6604, 0.9923, 0.1203], ["La", 0.8013, 0.3678, 0.8092], ["La", 0.9345, 0.4827, 0.658], ["La", 0.5438, 0.2008, 0.6596], ["O", 0.4084, 0.0398, 0.4387], ["La", 0.4359, 0.329, 0.7858], ["O", 0.2613, 0.2467, 0.4528], ["O", 0.6855, 0.0013, 0.5963], ["La", 0.6331, 0.4836, 0.4392], ["B", 0.6029, 0.9223, 0.5585], ["O", 0.9964, 0.8834, 0.5785], ["O", 0.7283, 0.3953, 0.8893], ["La", 0.548, 0.3169, 0.3106], ["O", 0.2164, 0.1257, 0.7365], ["O", 0.0477, 0.1709, 0.5837], ["O", 0.1094, 0.6422, 0.3221], ["O", 0.4737, 0.9851, 0.6927], ["O", 0.6757, 0.5093, 0.7976], ["B", 0.2904, 0.3865, 0.2466], ["B", 0.6998, 0.0392, 0.468], ["O", 0.9611, 0.8857, 0.4868], ["La", 0.5017, 0.7076, 0.4699], ["O", 0.9043, 0.5883, 0.4303], ["O", 0.9972, 0.2846, 0.7099], ["O", 0.2354, 0.8111, 0.6002], ["O", 0.0106, 0.5373, 0.5005], ["B", 0.6341, 0.4357, 0.8929], ["O", 0.2801, 0.1314, 0.6487], ["O", 0.0605, 0.8308, 0.308], ["O", 0.5167, 0.1325, 0.5781], ["O", 0.7902, 0.5233, 0.5112], ["La", 0.7571, 0.6733, 0.722], ["La", 0.13, 0.8699, 0.664], ["La", 0.4454, 0.5948, 0.3259], ["B", 0.125, 0.7704, 0.3334], ["B", 0.4465, 0.4077, 0.666], ["O", 0.7883, 0.4106, 0.2762], ["La", 0.7388, 0.0133, 0.259], ["O", 0.4638, 0.5609, 0.7714], ["O", 0.1846, 0.3019, 0.8031], ["O", 0.2997, 0.7213, 0.4879], ["O", 0.8235, 0.2498, 0.2256], ["La", 0.7429, 0.2778, 0.5405], ["O", 0.4662, 0.9296, 0.2683], ["O", 0.7335, 0.3953, 0.6109], ["B", 0.0636, 0.297, 0.5714], ["La", 0.0164, 0.4118, 0.2864], ["O", 0.5674, 0.2544, 0.3969], ["O", 0.6487, 0.8079, 0.3143], ["O", 0.0674, 0.5319, 0.7919], ["O", 0.5363, 0.2521, 0.4861], ["B", 0.5046, 0.1816, 0.4404], ["O", 0.8993, 0.6675, 0.6488], ["B", 0.8119, 0.8105, 0.4831], ["O", 0.1814, 0.3853, 0.5416], ["B", 0.853, 0.2064, 0.7045], ["B", 0.0388, 0.6044, 0.7559], ["La", 0.4854, 0.95, 0.3634], ["La", 0.1406, 0.6005, 0.4147], ["O", 0.9779, 0.3505, 0.5875], ["O", 0.6658, 0.5762, 0.8949], ["La", 0.8988, 0.1492, 0.3829], ["O", 0.6619, 0.9533, 0.4273], ["O", 0.6683, 0.7415, 0.6489], ["O", 0.8988, 0.5604, 0.7462], ["La", 0.1958, 0.5977, 0.5634], ["O", 0.043, 0.3874, 0.3721], ["La", 0.1305, 0.0774, 0.2894], ["O", 0.4371, 0.7531, 0.7517], ["O", 0.2004, 0.8333, 0.3783], ["B", 0.309, 0.3175, 0.407], ["O", 0.2655, 0.583, 0.6515], ["O", 0.5591, 0.2074, 0.7827], ["O", 0.1354, 0.6874, 0.7199], ["La", 0.8252, 0.7641, 0.3393], ["B", 0.0459, 0.9301, 0.532], ["O", 0.3748, 0.0659, 0.3062], ["La", 0.9716, 0.0899, 0.7666], ["O", 0.7727, 0.2697, 0.7024], ["O", 0.3932, 0.4612, 0.4066], ["B", 0.9069, 0.5567, 0.4805], ["O", 0.7906, 0.0614, 0.7034], ["La", 0.6991, 0.6003, 0.5833], ["O", 0.9466, 0.9137, 0.7068], ["O", 0.8096, 0.1707, 0.4705], ["O", 0.632, 0.5393, 0.3478], ["La", 0.3615, 0.9514, 0.5306], ["O", 0.7102, 0.1076, 0.3324], ["O", 0.7502, 0.7463, 0.4381], ["La", 0.2305, 0.5061, 0.736], ["B", 0.7473, 0.3093, 0.2398], ["O", 0.8151, 0.1536, 0.8035], ["O", 0.2548, 0.4847, 0.258], ["B", 0.3843, 0.9894, 0.2659], ["O", 0.4032, 0.3866, 0.2674], ["O", 0.1857, 0.0172, 0.5191], ["O", 0.8983, 0.9114, 0.251], ["O", 0.2995, 0.981, 0.2248], ["O", 0.3944, 0.7122, 0.3876], ["O", 0.5123, 0.5101, 0.5115], ["O", 0.3116, 0.3401, 0.6906], ["O", 0.6656, 0.8, 0.7758], ["O", 0.6058, 0.9842, 0.5103], ["O", 0.4614, 0.4312, 0.6158], ["O", 0.4864, 0.7918, 0.564], ["O", 0.7349, 0.8038, 0.5245], ["B", 0.2597, 0.1898, 0.6911], ["O", 0.5533, 0.4235, 0.6973], ["La", 0.592, 0.011, 0.7686], ["O", 0.6059, 0.2572, 0.2245], ["La", 0.4746, 0.795, 0.6559], ["O", 0.2, 0.2633, 0.2186], ["La", 0.8714, 0.9738, 0.628], ["B", 0.5258, 0.7053, 0.7692], ["O", 0.9876, 0.9913, 0.371], ["O", 0.4853, 0.3384, 0.8881], ["O", 0.9764, 0.1687, 0.295], ["O", 0.2781, 0.233, 0.3641], ["La", 0.1664, 0.0105, 0.4216], ["La", 0.3274, 0.2885, 0.5415], ["H", 0.8971, 0.8536, 0.2231], ["H", 0.1237, 0.2652, 0.2009], ["H", 0.5691, 0.1935, 0.1957], ["H", 0.2985, 0.9221, 0.1973], ["H", 0.6813, 0.5716, 0.8249], ["H", 0.4662, 0.2476, 0.9005], ["H", 0.5874, 0.5851, 0.9064], ["H", 0.1661, 0.339, 0.8336]]}, "structure_after_r2scan": {"lattice_angstrom": [[10.97, 0.0, 0.0], [-5.485, 9.5, 0.0], [0.0, 0.0, 26.262]], "sites_fractional": [["W", 0.1434, 0.6177, 0.0562], ["S", 0.811, 0.2852, 0.9955], ["S", 0.8101, 0.2849, 0.1147], ["W", 0.3097, 0.9504, 0.0558], ["S", 0.9771, 0.6181, 0.9961], ["S", 0.9768, 0.6174, 0.1161], ["W", 0.1441, 0.1182, 0.0563], ["S", 0.8099, 0.7844, 0.9969], ["S", 0.811, 0.7847, 0.1165], ["W", 0.3106, 0.4508, 0.0566], ["S", 0.9769, 0.1173, 0.9965], ["S", 0.9774, 0.1187, 0.1162], ["W", 0.477, 0.7845, 0.0566], ["S", 0.1443, 0.4513, 0.9965], ["S", 0.1429, 0.4507, 0.116], ["W", 0.4771, 0.2843, 0.0562], ["S", 0.143, 0.9511, 0.9964], ["S", 0.1434, 0.9511, 0.1158], ["W", 0.6437, 0.6182, 0.057], ["S", 0.3104, 0.2847, 0.9965], ["S", 0.3121, 0.2844, 0.1158], ["W", 0.8108, 0.9512, 0.0566], ["S", 0.4773, 0.6178, 0.997], ["S", 0.4766, 0.6176, 0.1166], ["W", 0.6446, 0.1182, 0.0554], ["S", 0.3106, 0.7839, 0.9965], ["S", 0.3097, 0.7843, 0.116], ["W", 0.8108, 0.4513, 0.0559], ["S", 0.4768, 0.1179, 0.9959], ["S", 0.4771, 0.1166, 0.1149], ["W", 0.9768, 0.7843, 0.0563], ["S", 0.6434, 0.4513, 0.9981], ["S", 0.6442, 0.4509, 0.1164], ["W", 0.9767, 0.2844, 0.0559], ["S", 0.6441, 0.9501, 0.9966], ["S", 0.6442, 0.9524, 0.1163], ["La", 0.81, 0.382, 0.8099], ["La", 0.9438, 0.4965, 0.6617], ["La", 0.5551, 0.218, 0.6591], ["O", 0.4116, 0.0489, 0.4377], ["La", 0.441, 0.3406, 0.7857], ["O", 0.2799, 0.2601, 0.4561], ["O", 0.6887, 0.0137, 0.5965], ["La", 0.6324, 0.4891, 0.4412], ["B", 0.6075, 0.9302, 0.559], ["O", 0.9963, 0.8923, 0.5805], ["O", 0.7431, 0.4158, 0.8916], ["La", 0.5563, 0.3286, 0.3097], ["O", 0.2254, 0.1359, 0.7353], ["O", 0.0623, 0.1871, 0.5866], ["O", 0.1153, 0.6574, 0.3208], ["O", 0.4806, 0.0019, 0.6934], ["O", 0.6812, 0.5207, 0.8003], ["B", 0.2879, 0.3908, 0.2473], ["B", 0.7063, 0.0468, 0.4692], ["O", 0.9637, 0.8928, 0.4883], ["La", 0.502, 0.7151, 0.4724], ["O", 0.9043, 0.5982, 0.43], ["O", 0.0042, 0.3025, 0.7124], ["O", 0.2471, 0.8291, 0.6014], ["O", 0.0061, 0.5353, 0.499], ["B", 0.643, 0.449, 0.8926], ["O", 0.2901, 0.1494, 0.6472], ["O", 0.0534, 0.8377, 0.3083], ["O", 0.5246, 0.1509, 0.5784], ["O", 0.7954, 0.5383, 0.5121], ["La", 0.7653, 0.6892, 0.7234], ["La", 0.1389, 0.8867, 0.6658], ["La", 0.4427, 0.5988, 0.3283], ["B", 0.1225, 0.7816, 0.3335], ["B", 0.4584, 0.423, 0.668], ["O", 0.7908, 0.4218, 0.2714], ["La", 0.7428, 0.0233, 0.262], ["O", 0.4695, 0.5748, 0.7746], ["O", 0.1922, 0.3113, 0.8041], ["O", 0.2989, 0.7333, 0.4897], ["O", 0.8292, 0.2583, 0.2236], ["La", 0.7563, 0.2925, 0.5411], ["O", 0.4732, 0.9463, 0.2665], ["O", 0.7469, 0.4092, 0.6123], ["B", 0.0729, 0.3115, 0.5743], ["La", 0.0174, 0.424, 0.2882], ["O", 0.5686, 0.2618, 0.3944], ["O", 0.6454, 0.8188, 0.3172], ["O", 0.0776, 0.5481, 0.7937], ["O", 0.5589, 0.2591, 0.4842], ["B", 0.5137, 0.1894, 0.4388], ["O", 0.9073, 0.6805, 0.6511], ["B", 0.8143, 0.8204, 0.485], ["O", 0.1895, 0.4024, 0.5441], ["B", 0.8599, 0.2227, 0.7077], ["B", 0.0487, 0.6221, 0.7583], ["La", 0.4884, 0.9583, 0.363], ["La", 0.1438, 0.6156, 0.4152], ["O", 0.9832, 0.36, 0.59], ["O", 0.6657, 0.5857, 0.8983], ["La", 0.9019, 0.1645, 0.385], ["O", 0.6654, 0.9676, 0.4266], ["O", 0.6742, 0.7552, 0.6509], ["O", 0.9088, 0.5805, 0.7496], ["La", 0.1924, 0.6106, 0.5641], ["O", 0.046, 0.4021, 0.3733], ["La", 0.1326, 0.0898, 0.293], ["O", 0.4464, 0.7667, 0.7508], ["O", 0.1965, 0.8461, 0.3785], ["B", 0.3156, 0.3303, 0.4099], ["O", 0.2621, 0.5935, 0.653], ["O", 0.5645, 0.2177, 0.7883], ["O", 0.1449, 0.7057, 0.7223], ["La", 0.8243, 0.7778, 0.3446], ["B", 0.0477, 0.9378, 0.5339], ["O", 0.3779, 0.0796, 0.3043], ["La", 0.9765, 0.1013, 0.7684], ["O", 0.778, 0.2854, 0.7077], ["O", 0.3967, 0.4749, 0.4094], ["B", 0.9071, 0.5644, 0.48], ["O", 0.7986, 0.0785, 0.7042], ["La", 0.709, 0.6154, 0.5851], ["O", 0.9529, 0.9287, 0.7075], ["O", 0.8217, 0.174, 0.4746], ["O", 0.6315, 0.548, 0.3481], ["La", 0.3728, 0.9687, 0.5307], ["O", 0.7142, 0.1253, 0.3326], ["O", 0.75, 0.7544, 0.4403], ["La", 0.237, 0.5193, 0.7374], ["B", 0.7506, 0.3162, 0.2368], ["O", 0.8214, 0.1671, 0.8041], ["O", 0.2554, 0.4913, 0.2592], ["B", 0.3866, 0.0011, 0.2649], ["O", 0.3996, 0.3866, 0.2669], ["O", 0.1881, 0.0256, 0.5217], ["O", 0.9005, 0.9238, 0.2535], ["O", 0.2963, 0.9833, 0.2241], ["O", 0.3941, 0.7222, 0.3888], ["O", 0.5183, 0.5201, 0.5137], ["O", 0.3229, 0.3547, 0.6924], ["O", 0.673, 0.8136, 0.7784], ["O", 0.6085, 0.9876, 0.5101], ["O", 0.4734, 0.4433, 0.6178], ["O", 0.4916, 0.7994, 0.5649], ["O", 0.7384, 0.8174, 0.5262], ["B", 0.2693, 0.2041, 0.6906], ["O", 0.5651, 0.4395, 0.6995], ["La", 0.5964, 0.0254, 0.7696], ["O", 0.609, 0.2611, 0.2206], ["La", 0.4734, 0.8075, 0.6562], ["O", 0.1938, 0.2706, 0.218], ["La", 0.8746, 0.9882, 0.6294], ["B", 0.5337, 0.7191, 0.7703], ["O", 0.9911, 0.0065, 0.3744], ["O", 0.4968, 0.3453, 0.8858], ["O", 0.9807, 0.1836, 0.2966], ["O", 0.2777, 0.247, 0.3665], ["La", 0.1705, 0.0239, 0.4248], ["La", 0.3281, 0.2982, 0.547], ["H", 0.9064, 0.8527, 0.2339], ["H", 0.1096, 0.2715, 0.2081], ["H", 0.5697, 0.1797, 0.1986], ["H", 0.2893, 0.9129, 0.2005], ["H", 0.6873, 0.5875, 0.8257], ["H", 0.4905, 0.2546, 0.8893], ["H", 0.5792, 0.5872, 0.9023], ["H", 0.1747, 0.3524, 0.8337]]}, "definitions": "The barrier for holes is the channel's valence edge less the insulator's, and that for electrons is the insulator's conduction edge less the channel's. By our own rule, the glass's valence edge passes over one filled level for every 20 anions, which in oxides usually puts it 0.2 to 0.7 eV under the highest, and with nitrogen can put it further. Its conduction edge passes over up to as many empty levels that are spread over fewer than ten atoms.", "run_times": ["r²SCAN and HSE06 on the channel in our DFT code, 2 runs (3 to 12 atoms): 22 to 28 s each on 16 vCPUs (AMD EPYC, Intel Xeon).", "melt, quench and vibrations of the glass with PET-MAD, 6 runs (100 atoms): 2,052 to 2,520 s each on 4 vCPUs (AMD EPYC).", "r²SCAN relaxation of the glass in our DFT code, 6 runs (100 atoms): 241 to 827 s each on 16 vCPUs (AMD EPYC).", "levels of the glass in our DFT code, once with HSE06 and twice with dielectric-dependent PBE0, 6 runs (100 atoms): 228 to 467 s each on 16 vCPUs (AMD EPYC).", "melt and quench of the film with PET-MAD, 16 runs (127 atoms): 1,413 to 3,578 s each on 4 vCPUs (AMD EPYC).", "relaxation of the sheet on the film with PET-MAD and D3, 16 runs (163 atoms): 256 to 746 s each on 4 vCPUs (AMD EPYC, Intel Xeon).", "r²SCAN+rVV10 relaxation of the stack in our DFT code, 16 runs (163 atoms): 65 to 200 s each on 16 vCPUs (AMD EPYC)."]}